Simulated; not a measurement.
{"material": "amorphous Ge₁₅Sb₁₃Te₇₂", "nominal_atomic_percent": {"Ge": 15.0, "Sb": 13.0, "Te": 72.0}, "how_its_cells_were_made": "A learned potential (a NEP) cooled 6 melts of about 100 atoms (starting temperature 1200 K) at 0.7 K/ps, under 0.3 GPa, and another, PET-MAD, annealed them. VASP, in r²SCAN+rVV10 without spin, then relaxed each glass's atoms and volume at 0 K. The melts were cooled under a load, which was chosen to bring six trial glasses near their measured densities. So fast a quench leaves more disorder than a real glass has, and the composition may really crystallise or unmix.", "cell": "Number 4 of 6. One cell's values scatter about the glass's.", "atoms_in_the_cell": {"Ge": 15, "Sb": 14, "Te": 74}, "structure": {"method": "A learned potential's quench, last relaxed in r²SCAN+rVV10 by our DFT code.", "cubic_cell_side_angstrom": 15.399, "positions_angstrom": {"Ge": [[10.89, 7.34, 12.62], [10.6, 12.15, 9.83], [7.47, 10.81, 10.27], [5.92, 1.92, 7.97], [1.75, 7.18, 3.19], [5.52, 13.37, 15.01], [13.94, 4.8, 9.82], [3.61, 13.86, 7.3], [1.59, 11.39, 9.06], [3.48, 4.68, 10.0], [6.97, 5.89, 8.41], [4.97, 5.59, 1.5], [9.72, 5.74, 2.43], [13.32, 11.0, 14.73], [0.15, 3.85, 7.99]], "Sb": [[6.19, 9.5, 15.22], [9.3, 3.78, 5.84], [11.37, 12.84, 4.72], [11.97, 2.68, 0.76], [9.01, 9.73, 6.83], [13.6, 6.79, 1.36], [14.37, 14.5, 1.1], [0.51, 10.64, 1.95], [1.85, 1.21, 10.23], [2.57, 3.5, 3.2], [5.55, 1.8, 0.64], [4.18, 13.04, 11.47], [2.8, 14.36, 2.92], [14.55, 13.37, 10.98]], "Te": [[5.28, 9.01, 11.26], [4.13, 11.29, 14.24], [14.67, 2.43, 15.35], [3.27, 0.64, 5.51], [7.18, 7.12, 1.77], [12.42, 12.93, 12.9], [9.55, 6.31, 8.56], [11.8, 14.21, 7.23], [5.93, 8.1, 7.57], [0.91, 15.18, 12.71], [5.95, 3.34, 3.13], [5.39, 4.25, 14.6], [8.77, 3.1, 3.08], [13.24, 11.92, 1.9], [2.32, 6.93, 9.46], [2.8, 7.8, 12.03], [9.89, 10.05, 11.18], [4.2, 11.26, 9.07], [6.03, 4.73, 10.55], [15.24, 15.07, 3.74], [10.97, 9.63, 14.83], [10.05, 14.54, 0.25], [14.67, 1.51, 7.16], [15.18, 9.05, 15.06], [14.73, 8.16, 3.66], [11.84, 5.28, 14.15], [9.35, 12.03, 1.72], [2.91, 6.16, 5.22], [8.32, 2.68, 13.91], [7.91, 12.44, 14.23], [11.9, 3.16, 10.21], [6.56, 4.19, 6.42], [14.83, 5.67, 12.17], [15.25, 5.37, 5.82], [3.83, 7.78, 15.27], [5.64, 13.85, 2.14], [9.28, 0.84, 6.32], [2.57, 3.33, 12.02], [9.93, 5.23, 11.05], [10.55, 14.38, 11.17], [0.73, 9.6, 7.29], [7.34, 10.42, 4.64], [11.51, 10.19, 5.49], [13.5, 0.73, 9.63], [2.78, 3.24, 7.92], [13.04, 6.97, 8.69], [0.4, 11.5, 5.35], [0.7, 11.03, 11.49], [14.22, 1.68, 12.53], [7.07, 13.23, 11.55], [12.29, 4.6, 3.02], [8.39, 1.27, 8.88], [11.36, 8.51, 1.91], [9.38, 6.88, 5.18], [8.58, 13.22, 4.17], [9.18, 5.16, 15.03], [0.0, 2.62, 4.27], [2.7, 1.52, 1.06], [12.9, 11.98, 8.55], [6.64, 7.51, 4.76], [1.51, 13.02, 0.47], [1.32, 5.33, 1.36], [10.72, 1.33, 13.61], [4.81, 15.39, 13.58], [4.4, 0.0, 9.72], [8.55, 12.31, 8.12], [12.47, 5.27, 6.51], [3.07, 11.9, 4.74], [6.06, 0.32, 5.77], [11.66, 0.27, 2.35], [7.09, 7.9, 13.05], [3.29, 9.18, 2.25], [13.45, 8.03, 11.81], [0.97, 13.78, 8.24]]}}, "density": {"method": "The volume that VASP's r²SCAN+rVV10 gave after the learned potential's quench.", "known_error": "It was about 4% under the measured density in 32 chalcogenide glasses and films.", "g_per_cm3": 5.56}, "thermal_conductivity": {"method": "Calculated by the harmonic theory of Allen and Feldman, in r²SCAN+rVV10 without spin, by our plane-wave PAW DFT code. That relaxed the cell's atoms again at its volume, to 0.003 eV/Å, and found its force constants by perturbation theory, at 300 eV and Γ. They were interpolated to 4×4×4 wavevectors. The long-ranged forces of the Born charges are left out in this cell, where the filled and empty levels at that k-point, which may be a defect's, lie within 0.5 eV, and the levels there are smeared by 0.05 eV. A mode's diffusivity sums its couplings to the others by the heat flux, and we gave that sum's delta function a Gaussian's standard deviation of 0.26 meV, which is four spacings of the lower half of the modes. The modes have Bose–Einstein statistics, and the structure is frozen at every temperature. Anharmonicity, the long free paths of sound waves, any electrons' heat and a film's interfaces are left out.", "known_error": "It usually reads low, and it failed its check on changes. For about 35 chalcogenide glasses and films at room temperature, it gave a median of about 0.75 of the measured value, and 0.6 to 1.15 for eight in ten. Most bulk selenides read about 0.7, as did Ge₂Sb₂Te₅, the best-measured film, while one laboratory's films and two Te-rich glasses mostly read high. It followed the changes among bulk Ge–Ga–Se glasses, but among like tellurides it did worse than assuming none. Other temperatures are unchecked, and many such glasses soften or crystallise below 600 K.", "at_300_k_w_per_m_k": 0.145, "along_x_y_and_z_at_300_k_w_per_m_k": [0.126, 0.163, 0.145], "by_temperature_w_per_m_k": {"100 K": 0.137, "150 K": 0.141, "200 K": 0.143, "250 K": 0.144, "300 K": 0.145, "400 K": 0.145, "500 K": 0.145, "600 K": 0.146}}, "run_times": ["r²SCAN+rVV10 relaxation, perturbation theory and Allen–Feldman sums in our DFT code (103 atoms): 3,881 s on 16 vCPUs (AMD EPYC)."]}